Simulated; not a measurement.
{"material": "amorphous Ni₅₄Pt₂₈Al₁₈", "nominal_atomic_percent": {"Al": 18.0, "Ni": 54.0, "Pt": 28.0}, "how_its_cells_were_made": "The learned potential PET-MAD-S 1.6 cooled 6 melts of about 100 atoms (starting temperature 1800 to 2200 K) at 19 to 200 K/ps, with its pressure corrected to DFT's, to 45% of their starting temperature, and then to 300 K in a few ps. VASP, in r²SCAN at one k-point, without spin, then relaxed each glass's atoms and volume at 0 K. So fast a quench leaves more disorder than a real glass has, and the composition may really crystallise or unmix.", "cell": "Number 4 of 6. One cell's values scatter about the glass's.", "atoms_in_the_cell": {"Al": 18, "Ni": 54, "Pt": 28}, "structure": {"method": "A learned potential's quench, relaxed in r²SCAN by VASP.", "cubic_cell_side_angstrom": 10.797, "positions_angstrom": {"Al": [[5.93, 9.1, 6.09], [5.77, 2.03, 1.42], [3.25, 5.81, 4.84], [2.71, 4.9, 8.95], [10.35, 10.37, 7.29], [0.92, 7.92, 5.3], [0.35, 4.33, 7.54], [10.55, 0.98, 2.68], [3.66, 7.68, 8.52], [2.21, 1.76, 4.3], [9.3, 6.27, 4.47], [0.83, 8.35, 0.19], [8.25, 10.06, 3.23], [4.89, 3.15, 7.68], [8.39, 6.43, 8.69], [9.68, 4.63, 10.5], [3.55, 9.01, 1.49], [3.17, 4.7, 0.88]], "Ni": [[5.36, 7.06, 1.58], [2.33, 2.61, 8.51], [4.2, 1.03, 8.73], [9.24, 7.79, 2.66], [10.7, 1.99, 8.85], [0.1, 2.9, 3.98], [5.72, 9.72, 2.17], [9.53, 9.81, 0.88], [3.23, 1.36, 6.55], [5.51, 0.76, 6.59], [0.48, 10.36, 9.76], [8.55, 2.39, 10.3], [2.93, 7.21, 10.74], [5.35, 5.74, 3.49], [7.01, 10.59, 0.29], [9.97, 8.47, 8.99], [1.84, 0.37, 8.13], [9.0, 1.61, 7.14], [6.71, 3.97, 9.83], [6.62, 5.01, 7.38], [1.28, 4.51, 2.61], [10.58, 1.3, 0.32], [5.53, 6.73, 5.63], [4.56, 2.15, 4.84], [7.78, 6.98, 6.27], [2.31, 1.24, 10.43], [9.9, 5.48, 2.15], [1.97, 6.26, 7.05], [2.85, 9.67, 9.87], [1.05, 6.04, 0.87], [6.88, 1.85, 8.53], [6.34, 3.42, 3.41], [10.16, 0.48, 5.04], [4.63, 0.3, 0.12], [4.66, 8.2, 3.73], [7.52, 5.94, 2.43], [4.32, 5.68, 7.33], [3.87, 9.94, 7.46], [0.67, 7.07, 2.97], [7.84, 3.9, 1.19], [8.67, 4.01, 3.37], [9.28, 8.7, 5.31], [5.59, 4.55, 1.34], [2.45, 9.01, 3.58], [8.53, 1.91, 4.25], [1.7, 2.24, 1.92], [4.16, 10.42, 4.88], [7.4, 8.34, 1.35], [7.11, 6.15, 0.06], [7.25, 5.14, 4.9], [10.16, 3.19, 1.65], [5.1, 4.35, 5.43], [8.21, 8.99, 7.51], [7.74, 8.55, 9.85]], "Pt": [[10.79, 9.47, 3.42], [6.25, 0.82, 3.68], [6.12, 7.47, 8.1], [6.92, 2.76, 6.06], [8.7, 3.9, 8.33], [1.5, 10.42, 1.37], [3.7, 3.76, 3.13], [1.42, 8.62, 7.91], [9.44, 7.08, 0.27], [4.82, 5.7, 9.91], [2.76, 3.84, 6.35], [8.84, 0.09, 9.29], [4.4, 2.95, 10.3], [10.17, 6.81, 6.91], [5.21, 8.59, 10.48], [0.61, 6.19, 9.23], [3.77, 0.68, 2.55], [3.38, 8.09, 5.88], [1.18, 3.6, 10.57], [8.25, 1.38, 1.76], [0.77, 5.34, 4.88], [9.37, 3.9, 5.75], [1.64, 10.34, 5.64], [0.67, 2.11, 6.4], [6.18, 10.24, 8.61], [7.08, 7.94, 3.97], [3.05, 6.61, 2.51], [7.79, 10.72, 5.73]]}}, "density": {"method": "The volume that VASP's r²SCAN gave after the learned potential's quench.", "known_error": "Against 31 measured amorphous metals it was 3% high on average, and its root-mean-square error in a change was 9%.", "g_per_cm3": 12.0}, "resistivity": {"method": "Calculated by the Kubo–Greenwood formula, in r²SCAN without spin, by our plane-wave PAW DFT code, at 500 eV on a shifted 3×3×3 mesh. The formula's delta function is broadened to a half-width of 0.1 eV at 1/e of its height. The conductivity is averaged over the axes. The structure is VASP's relaxed one, with no thermal motion, so the temperature enters only by the Fermi function. Spin–orbit coupling, localisation beyond the cell, and a real sample's impurities, voids and surfaces are left out.", "known_error": "It narrowly missed our bar on 93 measured amorphous metals with under 40% of Mn, Fe and Co. It was about 10% low on average, and the root-mean-square error of the logarithm was 26% (32% among films), against 53% for one constant. By a split made afterwards, the 71 that are based on transition metals give 21% against 28%, with 83% of clearly different pairs in the right order, where our bar is 85%. All ten that measure over 300 µΩ cm came out at 0.4 to 0.7 of that. Only one of the 93 held nitrogen, and none was a boride or phosphide of an early transition metal.", "cautions": ["Some of these results are doubtful; see the notes after them."], "at_300_k_microohm_cm": 93.1, "at_other_broadenings_microohm_cm": {"0.05 eV": 92.4, "0.2 eV": 101.0, "0.4 eV": 115.0}, "notes_on_the_results": {"cautions": ["In this cell, Bragg reflections are stronger than in most of our glasses, and such partial order can lower the resistivity.", "In this cell, the program found no broadening at which the conductivity is level at 300 K.", "Among the 16 checked alloys that were calculated at under 100 µΩ cm, one constant did nearly as well as this method (27% against 24%), and so good a conductor can need a larger cell."]}}, "density_of_states": {"method": "Our sums over the same levels, in r²SCAN without spin, by our plane-wave PAW DFT code, each broadened by exp(−x²/s²) with s = 0.15 eV, and counting both spins.", "known_error": "It wasn't checked against measurements. A measured Sommerfeld coefficient is larger than the bare one, by the electrons' coupling to vibrations and spins.", "at_the_fermi_level_per_ev_and_atom": 1.2}, "run_times": ["r²SCAN ground state and Kubo–Greenwood sums in our DFT code (100 atoms): 209 s on 16 vCPUs (AMD EPYC)."]}